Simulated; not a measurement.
{"formula": "ZrHI3", "space_group": "Ima2", "property": "Bader charges", "method": {"name": "r²SCAN+rVV10, with Bader's analysis of the density", "program": "our DFT code", "known_error": "In our tests on over 100 crystals, our DFT code's and VASP's mean charges of an element differed by 0.01 e in the median, and by about 0.3 e at most, in perchlorates, where our DFT code's match a calculation with all the electrons."}, "notes": ["A Bader charge is not an oxidation state: in a salt it's usually smaller, and in an alloy it also counts how the atoms share the space.", "Our own script averages the atoms' charges, and gives any maximum of the density on a bond between two like atoms of a non-metal or metalloid to those atoms.", "The values leave out spin–orbit coupling.", "The remaining notes are on the crystal's structure and ground state.", "The gap of a halide in r²SCAN+rVV10 is typically 25 to 35% too narrow, by our tests.", "With spin–orbit coupling a gap in r²SCAN+rVV10 is usually too narrow, so it needn't be nearer the real one than the gap without."], "values": {"mean_charges_e": {"Zr": 2.0, "H": -0.53, "I": -0.49}, "mean_basin_volumes_Å3": {"Zr": 14.1, "H": 7.7, "I": 50.4}}, "structure": {"cell": {"a": 14.013, "b": 9.38, "c": 6.392}, "sites": [["Zr", "4b", 0.25, 0.1746, 0], ["H", "4b", 0.25, 0.167, 0.3008], ["I", "4b", 0.25, 0.6099, 0.5975], ["I", "8c", 0.1081, 0.1295, 0.6669]], "relaxed_in": "r²SCAN+rVV10", "starting_structure": "a calculated one from the Alexandria database"}, "ground_state": {"method": "r²SCAN+rVV10", "program": "our DFT code", "energy_above_hull_meV_per_atom": 52, "magnetic_order": "none"}, "notes_on_the_results": {"notes": ["The basins leave out 18% of the cell, where the density is under 0.001 electrons per bohr³."]}, "run_times": {"this_property": ["Our DFT code, r²SCAN+rVV10 single point with Bader charges (10 atoms, 96 k-points): 55 s on 4 vCPUs (Intel Xeon)."]}}